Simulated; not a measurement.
{"formula": "Mg3Sb2", "space_group": "P-3m1", "property": "point defect", "of": {"defect": "Li on Mg's site", "site": ["Mg", "1a", 0, 0, 0]}, "method": {"name": "HSE06 supercell at one k-point, with the atoms held where r²SCAN+rVV10 left them after a search in PBEsol, and corrected for its size", "program": "VASP 6.6.1, with our DFT code for the band gap and the permittivities, and pydefect 0.10.1 for the correction", "known_error": "Only two deep acceptors' levels were checked, which were 0.06 and 0.13 eV deeper than measured."}, "notes": ["Only the nearest neighbours are listed, so longer bonds may be left out.", "A shallow level's depth isn't the hybrid's own, since the model takes its mass and permittivity from the study in r²SCAN.", "The remaining notes are on the crystal's structure and ground state.", "A real form can lie above another if it is made at high pressure or temperature. DFT can also misrank two forms, as r²SCAN puts rutile above anatase, and hcp Co above bcc.", "Without spin–orbit coupling, a narrow gap in r²SCAN+rVV10 of a compound of Sb, Te, Hg or Tl can be too wide as well as too narrow.", "With spin–orbit coupling a gap in r²SCAN+rVV10 is usually too narrow, so it needn't be nearer the real one than the gap without."], "caution": "Some of these results are doubtful; see the notes after them.", "structure": {"cell": {"a": 4.554, "c": 7.216}, "sites": [["Mg", "1a", 0, 0, 0], ["Mg", "2d", "1/3", "2/3", 0.3666], ["Sb", "2d", "1/3", "2/3", 0.7721]], "relaxed_in": "r²SCAN+rVV10", "starting_structure": "a measured one from the Crystallography Open Database"}, "values": {"host_band_gap_eV": 0.62, "stable_charges": [0, -1], "transition_levels": [{"charges": "0/-1", "above_valence_band_eV": 0.0, "below_conduction_band_eV": 0.62, "kind": "shallow acceptor"}]}, "ground_state": {"method": "r²SCAN+rVV10", "program": "our DFT code", "energy_above_hull_meV_per_atom": 7, "magnetic_order": "none"}, "notes_on_the_results": {"notes": ["Charges from +1 to −1 were calculated, in a supercell of 50 atoms whose images lie 10.7 Å apart. There, at one mean-value k-point, away from Γ, VASP relaxed nine defect structures with PBEsol, and then, with r²SCAN+rVV10, the best at each charge that the defect held. A relaxation stops, often at its first step in the second functional, once it is predicted to gain under 4 meV more in the first or 8 meV in the second, and that gain is counted. One that runs out of steps may have up to 50 meV left. The size correction (after Kumagai and Oba) uses a static permittivity of 25 to 27 by axis. Of two sites it is on the one that is lowest at a charge of −1, by 0.12 eV in PBEsol. Its other charges were started only there, and on another site its levels may differ.", "VASP then ran HSE06 on two of the defect's structures and on the perfect cell, with the atoms held. Those are the states that were stable in r²SCAN or might become so, and the hybrid hasn't tested any other charge. The valence-band top is the perfect cell's highest level, moved by r²SCAN's step from its k-point to the true top, and the gap of 0.6 eV is HSE06's by our DFT code. These values leave out spin–orbit coupling, which narrows the ground state's gap by 0.12 eV.", "As the Fermi level rises through the gap, the defect's charge goes from 0 to −1. (0/−1) is shallow: no deeper state of its hole was found, and a hydrogen-like model with a calculated band mass of 0.26 free-electron masses binds it by under 0.01 eV. No positive state was found to be stable in the gap.", "Counting from the valence-band top, the study from r²SCAN+rVV10's energies, in the same gap, has (0/−1) shallow, under 0.01 eV from the valence-band top by a hydrogen-like model.", "At a charge of −1, it has 6 Sb at 3.13 to 3.16 Å and 6 Mg at 3.65 to 3.70 Å, where Mg had 6 Sb at 3.10 Å and 6 Mg at 3.73 Å.", "In HSE06 some of the charge is in a band at a charge of 0, so that state is left out.", "These further numbers aren't settled. A state at a charge of 0 isn't counted, since some of the charge is in a band. If it is counted, then by HSE06's own states, at 0 and −1, (0/−1) lies 0.06 eV inside the valence band. The energy of so spread a hole depends on the cell. At its one k-point, the perfect crystal's highest filled level lies 0.25 eV below the valence-band top, and the hole gains up to 0.10 eV by exchange with itself.", "The remaining notes are on the crystal's structure and ground state.", "The crystal lies 7 meV per atom above another structure of this formula, one from the Materials Project in space group Ia-3."]}, "run_times": {"this_property": ["Our DFT code, r²SCAN single point, 2 runs (5 atoms): 3 s (100 k-points) and 4 s (320 k-points) on 4 vCPUs (AMD EPYC).", "Our DFT code, r²SCAN single point with band energies, 4 runs (5 atoms): from 4 s (240 k-points, bands at 12 k-points) to 7 s (240 k-points, bands at 118 k-points) on 4 vCPUs (AMD EPYC), summing to 23 s.", "Our DFT code, HSE06 single point with band energies (5 atoms, 144 k-points, bands at 2 k-points): 33 s on 16 vCPUs (AMD EPYC).", "Our DFT code, r²SCAN DFPT Γ-point phonons, permittivity and Born charges with their ground state (5 atoms, 144 k-points, 1,152-point k-mesh for the density and further k-points of its own for the field's response): 46 s on 16 vCPUs (AMD EPYC).", "pydefect, finite-size charge corrections, 9 runs: 1 to 4 s each on 4 vCPUs (AMD EPYC), summing to 23 s.", "Its runs, timed or not, include those on the perfect crystal, and the semilocal search for the defect's structures."]}}